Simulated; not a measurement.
{"formula": "CaIn2I2Br2", "space_group": "C2/m", "property": "effective masses", "method": {"name": "r²SCAN+rVV10 without spin–orbit coupling or phonons, as the bare bands' conductivity masses, averaged over each edge's carriers at 300 K", "program": "The DFT code and BoltzTraP2 26.3.1", "known_error": "In our tests against HSE06 with spin–orbit coupling, r²SCAN's mean masses were 8% off for the electrons of 12 semiconductors and 13% off for the holes of nine, which were mostly too light."}, "notes": ["A carrier's mass is the harmonic mean over directions.", "The distance to the next band is the least at one k-point, among the states within 0.1 eV of the edge.", "Spin–orbit coupling on its heavy atoms can change the masses markedly.", "Coordinates of k are in the reciprocal axes of the conventional cell.", "The remaining notes are on the crystal's structure and ground state.", "The gap of a halide in r²SCAN+rVV10 is typically 25 to 35% too narrow, by our tests."], "caution": "The crystal's structure or ground state is in some doubt; see the notes after the results.", "values": {"electron_mass_mₑ": 0.55, "electron_masses_by_direction_mₑ": {"along b": 0.37, "at 11° from c": 0.51, "at 11° from the normal to the bc plane": 1.2}, "electron_density_of_states_mass_mₑ": 0.75, "effective_density_of_conduction_states_at_300_K_per_cm3": 1.6e+19, "conduction_bottom_at": "zone-boundary point k = (0, 0, 0.5)", "distance_to_the_next_conduction_band_eV": 0.11, "hole_mass_mₑ": 1.2, "hole_masses_by_direction_mₑ": {"at 3° from a": 0.77, "along b": 1.3, "at 3° from the normal to the ab plane": 2.3}, "hole_density_of_states_mass_mₑ": 2.1, "effective_density_of_valence_states_at_300_K_per_cm3": 7.9e+19, "valence_top_at": "near k = (0, 0.23, 0)", "distance_to_the_next_valence_band_eV": 0.42}, "structure": {"cell": {"a": 15.297, "b": 4.46, "c": 8.941, "beta": 121.74}, "sites": [["Ca", "2a", 0, 0, 0], ["In", "4i", 0.1291, 0, 0.5575], ["I", "4i", 0.4468, 0, 0.1872], ["Br", "4i", 0.2056, 0, 0.2944]], "relaxed_in": "r²SCAN+rVV10", "starting_structure": "a calculated one from the Alexandria database"}, "ground_state": {"method": "r²SCAN+rVV10", "program": "dft", "energy_above_hull_meV_per_atom": 75, "magnetic_order": "none"}, "notes_on_the_results": {"notes": ["The remaining notes are on the crystal's structure and ground state.", "The crystal's strongest bonds, judged by their lengths, formed layers before its relaxation, and now form a three-dimensional network."]}, "run_times": {"this_property": ["r²SCAN+rVV10 single point with band energies, 2 runs (7 atoms, 45 k-points): 10 s (bands at 2 k-points) and 31 s (bands at 64 k-points) on 4 vCPUs (Intel Xeon).", "r²SCAN+rVV10 single point with band energies, 5 runs (7 atoms, 45 k-points): from 3 s (bands at 99 k-points) to 26 s (bands at 320 k-points) on 16 vCPUs, summing to 65 s.", "BoltzTraP2, band interpolation and Boltzmann transport (7 atoms, 4 bands, 651 irreducible k-points): 29 s on 4 vCPUs (Intel Xeon).", "Together these used 22 vCPU-minutes."]}}